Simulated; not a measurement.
{"formula": "Fe2CoIr5", "space_group": "I4/mmm", "property": "magnetic ground state among collinear orders", "method": {"name": "r²SCAN", "program": "dft", "known_error": "On metals of V to Ni other than oxides and halides in our tests, it told rightly whether a magnet has a net moment or is an antiferromagnet in 82 of 96, made strong magnets' net moments 14% too large on average, and gave moments to 13 of 22 that have no magnetic order. Its competing phases and elements may have used any of our builds. Put on one zero, their energies agreed within 0.13 meV per atom in nine of ten, but about one magnetic run in fifty ended in another state."}, "notes": ["The moments are spins alone, and a site's is that within a sphere whose radius is about 0.4 of its atom's shortest bond.", "A label such as Ir1 counts that element's sites, in the structure's order.", "The values with spin–orbit coupling rest on a further run, with no atom moved and the spins started along c. All the others leave it out.", "r²SCAN puts the magnetic metals Cr, Fe and Co too low in energy beside many of their compounds, so one that has been made can seem unstable, most of all where that element is among its competing phases.", "Plain r²SCAN's moments in the antiferromagnetic metals that we tested were about right where the measured ones are large, but 1 to 2 μB too high where those are about 2 μB or less. Plain r²SCAN also gives moments, small or large, to many metals that have no magnetic order."], "caution": "Some of these results are doubtful; see the notes after them.", "values": {"magnetic_order": "antiferromagnetic", "kind_of_order_is_decided_in_this_method": true, "net_moment_μB_per_formula_unit": 0.0, "site_moments_μB": {"Fe": [3.15, -3.15], "Co": [2.02, -2.02], "Ir1": [0.17, -0.17]}, "with_spin_orbit": {"sizes_of_spin_moments_μB": {"Fe": 3.13, "Co": 2.02, "Ir": {"from": 0.0, "to": 0.16}}}, "without_it_on_the_same_k_points": {"sizes_of_spin_moments_μB": {"Fe": 3.15, "Co": 2.03, "Ir": {"from": 0.0, "to": 0.2}}}, "list_of_orders": [{"order": "the ground state's order (spins opposed in none of the Co–Fe pairs at 2.69 Å, all of the Fe–Fe pairs at 3.76 Å and none at 3.80 Å)", "energy_meV_per_magnetic_atom": -108}, {"order": "spins opposed in half of the Co–Fe pairs at 2.69 Å, none of the Fe–Fe pairs at 3.76 Å and all at 3.80 Å", "energy_meV_per_magnetic_atom": -80}, {"order": "spins opposed in all of the Co–Fe pairs at 2.69 Å, all of the Fe–Fe pairs at 3.76 Å and none at 3.80 Å", "energy_meV_per_magnetic_atom": -33}, {"order": "parallel spins", "energy_meV_per_magnetic_atom": 0}, {"order": "Co opposed to Fe (spins opposed in all of the Co–Fe pairs at 2.69 Å, none of the Fe–Fe pairs at 3.76 Å and none at 3.80 Å) (1.4 μB on Co)", "energy_meV_per_magnetic_atom": 81}]}, "structure": {"cell": {"a": 5.385, "c": 7.411}, "sites": [["Fe", "4c", 0, 0.5, 0], ["Co", "2a", 0, 0, 0], ["Ir", "2b", 0, 0, 0.5], ["Ir", "8f", 0.25, 0.25, 0.25]], "relaxed_in": "r²SCAN", "starting_structure": "a calculated one from the Alexandria database"}, "ground_state": {"method": "r²SCAN", "program": "dft", "energy_above_hull_meV_per_atom": 51}, "notes_on_the_results": {"notes": ["By their coarse meshes of k-points, the list's energies can be several meV off.", "Spins are parallel out to 2.69 Å, and opposed in all of the Fe–Fe pairs at 3.71 Å and in none at 3.81 Å. The spins form alternating (001) layers, 3.7 Å apart.", "This is the lowest state found from ten collinear starts. The list's distances and energies, per Fe or Co atom, are from rougher runs with fewer k-points, on the structure relaxed from parallel spins. With the two compared states relaxed and with the full k-points, this state lies 113 meV per Fe or Co atom below parallel spins. The list leaves out further states, from −26 up."]}}